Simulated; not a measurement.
{"formula": "Lu2Si2O7", "space_group": "P4_32_12", "property": "elastic stiffness", "method": {"name": "r²SCAN, from the stresses under strains of about 1% with the atoms relaxed, at 0 K", "program": "dft", "known_error": "In our tests of r²SCAN on semiconductors and insulators without moments, the bulk modulus was typically 6% from the measured one (167 crystals), and the shear modulus 4%, mostly too high (57)."}, "notes": ["The constants are the independent ones, in Voigt's notation, with x along a and y in the plane of a and b.", "The first three moduli are a polycrystal's, as Hill's means of Reuss's and Voigt's bounds, and they give the sound speeds and the Debye temperature. The hydrostatic bulk modulus is a single crystal's, in the limit of zero pressure. The minimum conductivity is Cahill's estimate of what vibrations alone would carry in the same solid fully disordered, at high temperature, and isn't the crystal's.", "An elastically stable crystal can still have unstable vibrations.", "The remaining notes are on the crystal's structure and ground state.", "A real form can lie above another if it is made at high pressure or temperature. DFT can also misrank two forms, as r²SCAN puts rutile above anatase, and hcp Co above bcc.", "The gap in r²SCAN is typically 20 to 30% too narrow, by our tests."], "caution": "The crystal's structure or ground state is in some doubt; see the notes after the results.", "structure": {"cell": {"a": 6.556, "c": 11.953}, "sites": [["Lu", "8b", 0.1247, 0.3523, 0.3841], ["Si", "8b", 0.0987, 0.1528, 0.8721], ["O", "4a", 0.185, 0.185, 0], ["O", "8b", 0.0286, 0.0684, 0.6248], ["O", "8b", 0.0535, 0.6649, 0.3238], ["O", "8b", 0.1385, 0.3058, 0.2017]], "relaxed_in": "r²SCAN", "starting_structure": "a measured one from the Crystallography Open Database"}, "values": {"bulk_modulus_GPa": 171, "shear_modulus_GPa": 82.0, "young_modulus_GPa": 212, "poisson_ratio": 0.29, "elastically_stable": true, "elastic_constants_GPa": {"C11": 319, "C12": 104, "C13": 85.6, "C33": 347, "C44": 58.6, "C66": 76.6}, "density_g_per_cm3": 6.7, "hydrostatic_bulk_modulus_GPa": 171, "bulk_modulus_bounds_GPa": [171, 171], "shear_modulus_bounds_GPa": [77.9, 86.2], "universal_anisotropy_index": 0.53, "bulk_over_shear_modulus": 2.08, "young_moduli_along_x_y_z_GPa": [276, 276, 312], "linear_compressibilities_along_x_y_z_per_TPa": [1.98, 1.98, 1.91], "longitudinal_sound_speed_km_per_s": 6.46, "transverse_sound_speed_km_per_s": 3.5, "mean_sound_speed_km_per_s": 3.9, "debye_temperature_K": 512, "minimum_lattice_thermal_conductivity_W_per_m_K": 1.5}, "measured": ["Measured on Lu2Si2O7 (C2/m): Young's modulus 178 GPa.", "Measured on Lu2Si2O7 (beta (type C), C2/m): Young's modulus 198 GPa (ceramic, 300 K, nanoindentation).", "Measured on Lu2Si2O7 (thortveitite type, monoclinic, C2/m): density 6.23 g/cm³."], "ground_state": {"method": "r²SCAN", "program": "dft", "energy_above_hull_meV_per_atom": 9, "magnetic_order": "none"}, "notes_on_the_results": {"notes": ["The remaining notes are on the crystal's structure and ground state.", "The crystal lies 9 meV per atom above another structure of this formula, a measured one (COD 8100597) in space group C2/m."]}, "run_times": {"this_property": ["r²SCAN relaxation in a fixed cell for the elastic constants, 5 runs (44 atoms, 75 k-points): from 32 s (2 steps) to 2.1 min (6 steps) on 16 vCPUs (AMD EPYC), summing to 7.9 min."]}}